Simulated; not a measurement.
{"material": "amorphous Hf₀.₈Si₀.₂O₂ on 4H-SiC", "family": "amorphous insulators on GaN and silicon carbide", "design": {"channel": "4H-SiC", "host": "Hf", "guest": "Si", "share": 0.2, "nitrogen": 0}, "what": "one periodic stack of amorphous Hf₀.₈Si₀.₂O₂ and 4H-SiC(0001), with two interfaces", "formula": "Hf24C120H24O72Si126", "method": "Quenched from the melt with the learned potential PET-MAD, and partly relaxed in r²SCAN with the channel's inner planes held. The barriers use this stack's line-up, HSE06 edges for the channel, and dielectric-dependent PBE0 edges for the vibrating glass. The channel is two mirrored halves, whose backs are capped with hydrogen and face each other across a gap.", "check_against_measurements": {"summary": "Barriers for holes were compared with 18 photoemission values from three groups, mostly of simple oxides on GaN. A change of insulator within one group's values was 0.63 eV off, against 1.03 eV for predicting no change, but among the metal oxides alone it was hardly better than predicting no change. Barriers for electrons failed the same check (1.6 eV off, no better than no change), and oxynitrides, the interface's own dipole and the other properties are unchecked.", "properties": {"barrier for holes": {"bar": "missed, with an error in a change of 0.63 eV, where 0.5 was allowed and predicting no change gives 1.03", "least_change_taken_as_resolved": "0.65 eV"}}, "failed": {"barrier for electrons": "an error in a change of 1.63 eV, against a bar of 0.50 and 1.60 for predicting no change"}}, "known_limit": "Against 12 measured cases on GaN and SiC, ten of this method's conduction edges were within about 0.8 eV, as often high as low. MgO's was about 3 eV too low, and that of an oxide of Al and Ti 1.5 eV too high. So a change in the barrier for electrons between insulators was no better than predicting none.", "caveats": ["By our own rule, a cell is partly crystallised if its cations' strongest Bragg peak is over half a perfect crystal's. Glassy ones have 0.15 to 0.4 of it, and some lie between.", "The hybrid's gaps of these glasses can miss those of real films by about 2 eV either way. Silica's is 9.9 eV against a measured 8.9 (Afanas'ev and Stesmans, 2000), and MgO's barriers on GaN are 2.3 eV for holes and 0.1 for electrons, against a measured 1.2 and 2.8 (Supardan and colleagues, 2019)."], "against_photoemission": "This very pair wasn't compared. In the check's HfO₂ on 4H-SiC, the insulator's conduction edge over the channel's valence edge is 0.23 eV above one group's measured value, and the barrier for holes is 0.57 eV above one group's measured value. This design may miss by another amount.", "quench_ps": 13.8, "partly_crystallised": false, "strongest_bragg_peak_of_the_cations": 0.229, "barriers_ev": {"electrons": 1.668, "holes": 1.793}, "r2scan_gap_at_one_k_point_ev": 3.113, "largest_force_left_ev_angstrom": 0.413, "structure_from_learned_potential": {"lattice_angstrom": [[9.228, 5.328, 0.0], [-9.228, 5.328, 0.0], [0.0, 0.0, 43.332]], "sites_fractional": [["Si", 0.9993, 0.5045, 0.6322], ["Si", 0.1678, 0.8367, 0.6335], ["Si", 0.999, 0.0035, 0.6331], ["Si", 0.1657, 0.3326, 0.632], ["Si", 0.3349, 0.6677, 0.6333], ["Si", 0.3334, 0.1655, 0.6316], ["Si", 0.5009, 0.5003, 0.6329], ["Si", 0.667, 0.8322, 0.6314], ["Si", 0.4982, 0.9986, 0.6334], ["Si", 0.6723, 0.3424, 0.6325], ["Si", 0.832, 0.6673, 0.6302], ["Si", 0.8332, 0.168, 0.6308], ["C", 0.1683, 0.669, 0.6191], ["C", 0.3343, 0.0002, 0.6178], ["C", 0.1668, 0.1669, 0.6178], ["C", 0.3334, 0.4996, 0.6192], ["C", 0.5005, 0.8343, 0.618], ["C", 0.501, 0.3345, 0.6185], ["C", 0.6642, 0.6653, 0.617], ["C", 0.8329, 0.0003, 0.6174], ["C", 0.6654, 0.1689, 0.6195], ["C", 0.8356, 0.5032, 0.6162], ["C", 0.0007, 0.8369, 0.619], ["C", 0.001, 0.3369, 0.6178], ["Si", 0.167, 0.6673, 0.5748], ["Si", 0.3335, 0.9998, 0.5744], ["Si", 0.1664, 0.1663, 0.5742], ["Si", 0.3334, 0.4999, 0.5747], ["Si", 0.4998, 0.8336, 0.5744], ["Si", 0.5004, 0.3337, 0.5745], ["Si", 0.6657, 0.666, 0.5738], ["Si", 0.8333, 0.9998, 0.574], ["Si", 0.666, 0.1669, 0.5748], ["Si", 0.8337, 0.5003, 0.5735], ["Si", 0.0005, 0.8346, 0.5746], ["Si", 0.0003, 0.3343, 0.5742], ["C", 0.1667, 0.5, 0.5599], ["C", 0.3333, 0.8333, 0.5599], ["C", 0.1667, 1.0, 0.5599], ["C", 0.3333, 0.3333, 0.5599], ["C", 0.5, 0.6667, 0.5599], ["C", 0.5, 0.1667, 0.5599], ["C", 0.6667, 0.5, 0.5599], ["C", 0.8333, 0.8333, 0.5599], ["C", 0.6667, 1.0, 0.5599], ["C", 0.8333, 0.3333, 0.5599], ["C", 0.0, 0.6667, 0.5599], ["C", 0.0, 0.1667, 0.5599], ["Si", 0.1667, 0.5, 0.5162], ["Si", 0.3333, 0.8333, 0.5162], ["Si", 0.1667, 1.0, 0.5162], ["Si", 0.3333, 0.3333, 0.5162], ["Si", 0.5, 0.6667, 0.5162], ["Si", 0.5, 0.1667, 0.5162], ["Si", 0.6667, 0.5, 0.5162], ["Si", 0.8333, 0.8333, 0.5162], ["Si", 0.6667, 1.0, 0.5162], ["Si", 0.8333, 0.3333, 0.5162], ["Si", 0.0, 0.6667, 0.5162], ["Si", 0.0, 0.1667, 0.5162], ["C", 0.1667, 0.6667, 0.5017], ["C", 0.3333, 0.0, 0.5017], ["C", 0.1667, 0.1667, 0.5017], ["C", 0.3333, 0.5, 0.5017], ["C", 0.5, 0.8333, 0.5017], ["C", 0.5, 0.3333, 0.5017], ["C", 0.6667, 0.6667, 0.5017], ["C", 0.8333, 0.0, 0.5017], ["C", 0.6667, 0.1667, 0.5017], ["C", 0.8333, 0.5, 0.5017], ["C", 0.0, 0.8333, 0.5017], ["C", 0.0, 0.3333, 0.5017], ["Si", 0.1667, 0.6667, 0.4581], ["Si", 0.3333, 0.0, 0.4581], ["Si", 0.1667, 0.1667, 0.4581], ["Si", 0.3333, 0.5, 0.4581], ["Si", 0.5, 0.8333, 0.4581], ["Si", 0.5, 0.3333, 0.4581], ["Si", 0.6667, 0.6667, 0.4581], ["Si", 0.8333, 0.0, 0.4581], ["Si", 0.6667, 0.1667, 0.4581], ["Si", 0.8333, 0.5, 0.4581], ["Si", 0.0, 0.8333, 0.4581], ["Si", 0.0, 0.3333, 0.4581], ["C", 1.0, 0.5, 0.4437], ["C", 0.1667, 0.8333, 0.4437], ["C", 0.0, 0.0, 0.4437], ["C", 0.1667, 0.3333, 0.4437], ["C", 0.3333, 0.6667, 0.4437], ["C", 0.3333, 0.1667, 0.4437], ["C", 0.5, 0.5, 0.4437], ["C", 0.6667, 0.8333, 0.4437], ["C", 0.5, 1.0, 0.4437], ["C", 0.6667, 0.3333, 0.4437], ["C", 0.8333, 0.6667, 0.4437], ["C", 0.8333, 0.1667, 0.4437], ["Si", 1.0, 0.5, 0.4], ["Si", 0.1667, 0.8333, 0.4], ["Si", 0.0, 0.0, 0.4], ["Si", 0.1667, 0.3333, 0.4], ["Si", 0.3333, 0.6667, 0.4], ["Si", 0.3333, 0.1667, 0.4], ["Si", 0.5, 0.5, 0.4], ["Si", 0.6667, 0.8333, 0.4], ["Si", 0.5, 1.0, 0.4], ["Si", 0.6667, 0.3333, 0.4], ["Si", 0.8333, 0.6667, 0.4], ["Si", 0.8333, 0.1667, 0.4], ["C", 0.1667, 0.6667, 0.3854], ["C", 0.3333, 0.0, 0.3854], ["C", 0.1667, 0.1667, 0.3854], ["C", 0.3333, 0.5, 0.3854], ["C", 0.5, 0.8333, 0.3854], ["C", 0.5, 0.3333, 0.3854], ["C", 0.6667, 0.6667, 0.3854], ["C", 0.8333, 0.0, 0.3854], ["C", 0.6667, 0.1667, 0.3854], ["C", 0.8333, 0.5, 0.3854], ["C", 0.0, 0.8333, 0.3854], ["C", 0.0, 0.3333, 0.3854], ["H", 0.1667, 0.6667, 0.3608], ["H", 0.3333, 0.0, 0.3608], ["H", 0.1667, 0.1667, 0.3608], ["H", 0.3333, 0.5, 0.3608], ["H", 0.5, 0.8333, 0.3608], ["H", 0.5, 0.3333, 0.3608], ["H", 0.6667, 0.6667, 0.3608], ["H", 0.8333, 0.0, 0.3608], ["H", 0.6667, 0.1667, 0.3608], ["H", 0.8333, 0.5, 0.3608], ["H", 0.0, 0.8333, 0.3608], ["H", 0.0, 0.3333, 0.3608], ["Si", 0.9963, 0.5021, 0.9999], ["Si", 0.172, 0.8376, 0.0014], ["Si", 0.004, 0.0044, 0.9996], ["Si", 0.1641, 0.3334, 0.0007], ["Si", 0.3278, 0.6651, 0.9999], ["Si", 0.3344, 0.1697, 0.9999], ["Si", 0.4975, 0.5033, 0.0012], ["Si", 0.6681, 0.8318, 0.0008], ["Si", 0.5095, 0.0, 0.9989], ["Si", 0.6616, 0.3342, 0.9977], ["Si", 0.8326, 0.6666, 0.9997], ["Si", 0.8346, 0.1699, 0.0014], ["C", 0.1646, 0.6677, 0.0149], ["C", 0.3407, 0.0037, 0.0137], ["C", 0.1676, 0.1688, 0.015], ["C", 0.3297, 0.5006, 0.0148], ["C", 0.4986, 0.8304, 0.014], ["C", 0.4988, 0.336, 0.0142], ["C", 0.6671, 0.6665, 0.0154], ["C", 0.8351, 0.0018, 0.0143], ["C", 0.6676, 0.1698, 0.014], ["C", 0.8297, 0.4988, 0.0138], ["C", 0.0019, 0.8356, 0.0136], ["C", 0.9995, 0.3365, 0.0145], ["Si", 0.1662, 0.6667, 0.0583], ["Si", 0.3353, 0.0009, 0.0578], ["Si", 0.1669, 0.1671, 0.0583], ["Si", 0.3327, 0.5001, 0.0583], ["Si", 0.4994, 0.8327, 0.0579], ["Si", 0.5, 0.3338, 0.0579], ["Si", 0.6668, 0.6664, 0.0585], ["Si", 0.8339, 0.0002, 0.0581], ["Si", 0.6665, 0.1674, 0.0579], ["Si", 0.8322, 0.4994, 0.0577], ["Si", 0.0001, 0.8337, 0.0579], ["Si", 0.9998, 0.334, 0.0583], ["C", 0.1667, 0.5, 0.0725], ["C", 0.3333, 0.8333, 0.0725], ["C", 0.1667, 1.0, 0.0725], ["C", 0.3333, 0.3333, 0.0725], ["C", 0.5, 0.6667, 0.0725], ["C", 0.5, 0.1667, 0.0725], ["C", 0.6667, 0.5, 0.0725], ["C", 0.8333, 0.8333, 0.0725], ["C", 0.6667, 1.0, 0.0725], ["C", 0.8333, 0.3333, 0.0725], ["C", 0.0, 0.6667, 0.0725], ["C", 0.0, 0.1667, 0.0725], ["Si", 0.1667, 0.5, 0.1162], ["Si", 0.3333, 0.8333, 0.1162], ["Si", 0.1667, 1.0, 0.1162], ["Si", 0.3333, 0.3333, 0.1162], ["Si", 0.5, 0.6667, 0.1162], ["Si", 0.5, 0.1667, 0.1162], ["Si", 0.6667, 0.5, 0.1162], ["Si", 0.8333, 0.8333, 0.1162], ["Si", 0.6667, 1.0, 0.1162], ["Si", 0.8333, 0.3333, 0.1162], ["Si", 0.0, 0.6667, 0.1162], ["Si", 0.0, 0.1667, 0.1162], ["C", 0.1667, 0.6667, 0.1308], ["C", 0.3333, 0.0, 0.1308], ["C", 0.1667, 0.1667, 0.1308], ["C", 0.3333, 0.5, 0.1308], ["C", 0.5, 0.8333, 0.1308], ["C", 0.5, 0.3333, 0.1308], ["C", 0.6667, 0.6667, 0.1308], ["C", 0.8333, 0.0, 0.1308], ["C", 0.6667, 0.1667, 0.1308], ["C", 0.8333, 0.5, 0.1308], ["C", 0.0, 0.8333, 0.1308], ["C", 0.0, 0.3333, 0.1308], ["Si", 0.1667, 0.6667, 0.1743], ["Si", 0.3333, 0.0, 0.1743], ["Si", 0.1667, 0.1667, 0.1743], ["Si", 0.3333, 0.5, 0.1743], ["Si", 0.5, 0.8333, 0.1743], ["Si", 0.5, 0.3333, 0.1743], ["Si", 0.6667, 0.6667, 0.1743], ["Si", 0.8333, 0.0, 0.1743], ["Si", 0.6667, 0.1667, 0.1743], ["Si", 0.8333, 0.5, 0.1743], ["Si", 0.0, 0.8333, 0.1743], ["Si", 0.0, 0.3333, 0.1743], ["C", 1.0, 0.5, 0.1887], ["C", 0.1667, 0.8333, 0.1887], ["C", 0.0, 0.0, 0.1887], ["C", 0.1667, 0.3333, 0.1887], ["C", 0.3333, 0.6667, 0.1887], ["C", 0.3333, 0.1667, 0.1887], ["C", 0.5, 0.5, 0.1887], ["C", 0.6667, 0.8333, 0.1887], ["C", 0.5, 1.0, 0.1887], ["C", 0.6667, 0.3333, 0.1887], ["C", 0.8333, 0.6667, 0.1887], ["C", 0.8333, 0.1667, 0.1887], ["Si", 1.0, 0.5, 0.2324], ["Si", 0.1667, 0.8333, 0.2324], ["Si", 0.0, 0.0, 0.2324], ["Si", 0.1667, 0.3333, 0.2324], ["Si", 0.3333, 0.6667, 0.2324], ["Si", 0.3333, 0.1667, 0.2324], ["Si", 0.5, 0.5, 0.2324], ["Si", 0.6667, 0.8333, 0.2324], ["Si", 0.5, 1.0, 0.2324], ["Si", 0.6667, 0.3333, 0.2324], ["Si", 0.8333, 0.6667, 0.2324], ["Si", 0.8333, 0.1667, 0.2324], ["C", 0.1667, 0.6667, 0.247], ["C", 0.3333, 0.0, 0.247], ["C", 0.1667, 0.1667, 0.247], ["C", 0.3333, 0.5, 0.247], ["C", 0.5, 0.8333, 0.247], ["C", 0.5, 0.3333, 0.247], ["C", 0.6667, 0.6667, 0.247], ["C", 0.8333, 0.0, 0.247], ["C", 0.6667, 0.1667, 0.247], ["C", 0.8333, 0.5, 0.247], ["C", 0.0, 0.8333, 0.247], ["C", 0.0, 0.3333, 0.247], ["H", 0.1667, 0.6667, 0.2717], ["H", 0.3333, 0.0, 0.2717], ["H", 0.1667, 0.1667, 0.2717], ["H", 0.3333, 0.5, 0.2717], ["H", 0.5, 0.8333, 0.2717], ["H", 0.5, 0.3333, 0.2717], ["H", 0.6667, 0.6667, 0.2717], ["H", 0.8333, 0.0, 0.2717], ["H", 0.6667, 0.1667, 0.2717], ["H", 0.8333, 0.5, 0.2717], ["H", 0.0, 0.8333, 0.2717], ["H", 0.0, 0.3333, 0.2717], ["O", 0.002, 0.4177, 0.756], ["O", 0.1883, 0.8449, 0.9629], ["O", 0.8115, 0.3555, 0.7162], ["Hf", 0.5524, 0.5925, 0.8716], ["Si", 0.6931, 0.0645, 0.9394], ["O", 0.1006, 0.6733, 0.7831], ["O", 0.4927, 0.5889, 0.7941], ["O", 0.1521, 0.9421, 0.8504], ["O", 0.9954, 0.5146, 0.9621], ["O", 0.7393, 0.1589, 0.75], ["O", 0.4969, 0.6653, 0.9115], ["O", 0.3331, 0.871, 0.8238], ["O", 0.3281, 0.1636, 0.9624], ["Hf", 0.1261, 0.394, 0.8674], ["O", 0.2204, 0.4744, 0.794], ["O", 0.155, 0.3332, 0.9626], ["O", 0.7674, 0.9295, 0.7906], ["O", 0.0812, 0.7937, 0.9084], ["Hf", 0.3302, 0.8728, 0.7744], ["Hf", 0.0167, 0.4461, 0.8023], ["O", 0.9756, 0.2045, 0.7194], ["Si", 0.9942, 0.1753, 0.6839], ["O", 0.954, 0.2858, 0.8996], ["O", 0.8518, 0.1706, 0.6684], ["O", 0.994, 0.9238, 0.7674], ["Hf", 0.322, 0.4987, 0.9317], ["O", 0.6564, 0.3187, 0.8729], ["O", 0.4822, 0.1793, 0.7187], ["Hf", 0.3714, 0.661, 0.8214], ["O", 0.0698, 0.2065, 0.8448], ["O", 0.7915, 0.6452, 0.7801], ["Hf", 0.9737, 0.8635, 0.8755], ["Hf", 0.5465, 0.273, 0.9176], ["Hf", 0.3428, 0.3976, 0.776], ["O", 0.4799, 0.8238, 0.7869], ["O", 0.5987, 0.4481, 0.7251], ["O", 0.3605, 0.1028, 0.9071], ["O", 0.5495, 0.4594, 0.9091], ["O", 0.995, 0.0293, 0.6715], ["O", 0.2292, 0.1227, 0.7269], ["O", 0.168, 0.1815, 0.7808], ["O", 0.7716, 0.7271, 0.8941], ["O", 0.8227, 0.665, 0.9623], ["O", 0.4872, 0.9821, 0.6716], ["Hf", 0.9723, 0.7195, 0.7583], ["O", 0.4957, 0.3309, 0.7835], ["O", 0.8194, 0.6554, 0.6675], ["O", 0.1768, 0.8532, 0.6709], ["Hf", 0.4995, 0.8134, 0.6975], ["O", 0.6422, 0.3263, 0.9604], ["Hf", 0.3107, 0.987, 0.703], ["Si", 0.8942, 0.2828, 0.736], ["O", 0.5043, 0.4958, 0.672], ["O", 0.244, 0.0022, 0.7916], ["O", 0.7491, 0.3472, 0.7955], ["O", 0.5468, 0.9975, 0.9615], ["O", 0.0483, 0.0303, 0.904], ["O", 0.351, 0.4953, 0.8552], ["O", 0.6502, 0.5388, 0.8376], ["O", 0.6678, 0.087, 0.8376], ["O", 0.024, 0.0213, 0.9617], ["Hf", 0.9831, 0.0767, 0.809], ["O", 0.5069, 0.0807, 0.7759], ["O", 0.7825, 0.0145, 0.9172], ["O", 0.331, 0.4149, 0.7322], ["O", 0.3338, 0.1614, 0.6695], ["O", 0.5965, 0.7362, 0.7243], ["O", 0.2063, 0.3206, 0.9066], ["Hf", 0.1314, 0.663, 0.9341], ["O", 0.4893, 0.5189, 0.9634], ["O", 0.9085, 0.2055, 0.7973], ["O", 0.418, 0.1583, 0.8369], ["Hf", 0.7699, 0.2153, 0.8721], ["O", 0.6747, 0.8269, 0.9635], ["Si", 0.8444, 0.4847, 0.6909], ["Hf", 0.1898, 0.0025, 0.9325], ["O", 0.1477, 0.3108, 0.6703], ["O", 0.8834, 0.8742, 0.8354], ["Hf", 0.6762, 0.6346, 0.7019], ["Hf", 0.6209, 0.2804, 0.7536], ["Si", 0.1651, 0.0408, 0.7609], ["O", 0.3009, 0.6506, 0.9617], ["O", 0.9838, 0.5125, 0.6702], ["Hf", 0.0059, 0.1721, 0.9282], ["O", 0.6635, 0.8183, 0.6691], ["O", 0.1671, 0.5717, 0.8391], ["O", 0.6956, 0.3773, 0.6698], ["O", 0.1962, 0.5622, 0.9064], ["Hf", 0.7013, 0.7292, 0.8069], ["Hf", 0.6015, 0.3367, 0.8258], ["Hf", 0.6756, 0.0523, 0.793], ["O", 0.3921, 0.8709, 0.7269], ["Hf", 0.6734, 0.6755, 0.9359], ["O", 0.8746, 0.6164, 0.7174], ["Hf", 0.4006, 0.315, 0.7054], ["Si", 0.2915, 0.9973, 0.8291], ["O", 0.8363, 0.1689, 0.9627], ["O", 0.5733, 0.7515, 0.8431], ["O", 0.9268, 0.3676, 0.8461], ["O", 0.3473, 0.6698, 0.671], ["O", 0.6575, 0.159, 0.915], ["O", 0.1787, 0.8896, 0.7414]]}, "structure_after_r2scan": {"lattice_angstrom": [[9.228, 5.328, 0.0], [-9.228, 5.328, 0.0], [0.0, 0.0, 43.332]], "sites_fractional": [["Si", 0.9995, 0.5012, 0.6321], ["Si", 0.1668, 0.8338, 0.6333], ["Si", 0.9995, 0.0011, 0.6322], ["Si", 0.1652, 0.3302, 0.6321], ["Si", 0.3349, 0.6651, 0.6332], ["Si", 0.333, 0.1625, 0.6319], ["Si", 0.5007, 0.4975, 0.6335], ["Si", 0.6672, 0.834, 0.6311], ["Si", 0.497, 0.9953, 0.6336], ["Si", 0.6737, 0.3411, 0.6329], ["Si", 0.8323, 0.6704, 0.6313], ["Si", 0.8342, 0.166, 0.6309], ["C", 0.1679, 0.6665, 0.6191], ["C", 0.3338, 0.9982, 0.6178], ["C", 0.1679, 0.1659, 0.6176], ["C", 0.3333, 0.4971, 0.6193], ["C", 0.4993, 0.8325, 0.6175], ["C", 0.5017, 0.3324, 0.619], ["C", 0.6633, 0.6647, 0.6175], ["C", 0.8337, 0.9997, 0.6168], ["C", 0.6658, 0.1674, 0.62], ["C", 0.836, 0.5041, 0.617], ["C", 0.0011, 0.8355, 0.6184], ["C", 0.001, 0.335, 0.6176], ["Si", 0.167, 0.6668, 0.5749], ["Si", 0.3334, 0.9994, 0.5745], ["Si", 0.1667, 0.1662, 0.5742], ["Si", 0.3335, 0.4994, 0.5748], ["Si", 0.4995, 0.8332, 0.5744], ["Si", 0.5005, 0.3334, 0.5748], ["Si", 0.6653, 0.6657, 0.5742], ["Si", 0.8334, 0.9997, 0.5739], ["Si", 0.666, 0.1666, 0.575], ["Si", 0.8338, 0.5007, 0.574], ["Si", 0.0005, 0.8341, 0.5745], ["Si", 0.0004, 0.3339, 0.5742], ["C", 0.1667, 0.5, 0.5599], ["C", 0.3333, 0.8333, 0.5599], ["C", 0.1667, 1.0, 0.5599], ["C", 0.3333, 0.3333, 0.5599], ["C", 0.5, 0.6667, 0.5599], ["C", 0.5, 0.1667, 0.5599], ["C", 0.6667, 0.5, 0.5599], ["C", 0.8333, 0.8333, 0.5599], ["C", 0.6667, 1.0, 0.5599], ["C", 0.8333, 0.3333, 0.5599], ["C", 0.0, 0.6667, 0.5599], ["C", 0.0, 0.1667, 0.5599], ["Si", 0.1667, 0.5, 0.5162], ["Si", 0.3333, 0.8333, 0.5162], ["Si", 0.1667, 1.0, 0.5162], ["Si", 0.3333, 0.3333, 0.5162], ["Si", 0.5, 0.6667, 0.5162], ["Si", 0.5, 0.1667, 0.5162], ["Si", 0.6667, 0.5, 0.5162], ["Si", 0.8333, 0.8333, 0.5162], ["Si", 0.6667, 1.0, 0.5162], ["Si", 0.8333, 0.3333, 0.5162], ["Si", 0.0, 0.6667, 0.5162], ["Si", 0.0, 0.1667, 0.5162], ["C", 0.1667, 0.6667, 0.5017], ["C", 0.3333, 0.0, 0.5017], ["C", 0.1667, 0.1667, 0.5017], ["C", 0.3333, 0.5, 0.5017], ["C", 0.5, 0.8333, 0.5017], ["C", 0.5, 0.3333, 0.5017], ["C", 0.6667, 0.6667, 0.5017], ["C", 0.8333, 0.0, 0.5017], ["C", 0.6667, 0.1667, 0.5017], ["C", 0.8333, 0.5, 0.5017], ["C", 0.0, 0.8333, 0.5017], ["C", 0.0, 0.3333, 0.5017], ["Si", 0.1667, 0.6667, 0.4581], ["Si", 0.3333, 0.0, 0.4581], ["Si", 0.1667, 0.1667, 0.4581], ["Si", 0.3333, 0.5, 0.4581], ["Si", 0.5, 0.8333, 0.4581], ["Si", 0.5, 0.3333, 0.4581], ["Si", 0.6667, 0.6667, 0.4581], ["Si", 0.8333, 0.0, 0.4581], ["Si", 0.6667, 0.1667, 0.4581], ["Si", 0.8333, 0.5, 0.4581], ["Si", 0.0, 0.8333, 0.4581], ["Si", 0.0, 0.3333, 0.4581], ["C", 1.0, 0.5, 0.4437], ["C", 0.1667, 0.8333, 0.4437], ["C", 0.0, 0.0, 0.4437], ["C", 0.1667, 0.3333, 0.4437], ["C", 0.3333, 0.6667, 0.4437], ["C", 0.3333, 0.1667, 0.4437], ["C", 0.5, 0.5, 0.4437], ["C", 0.6667, 0.8333, 0.4437], ["C", 0.5, 1.0, 0.4437], ["C", 0.6667, 0.3333, 0.4437], ["C", 0.8333, 0.6667, 0.4437], ["C", 0.8333, 0.1667, 0.4437], ["Si", 1.0, 0.5, 0.4], ["Si", 0.1667, 0.8333, 0.4], ["Si", 0.0, 0.0, 0.4], ["Si", 0.1667, 0.3333, 0.4], ["Si", 0.3333, 0.6667, 0.4], ["Si", 0.3333, 0.1667, 0.4], ["Si", 0.5, 0.5, 0.4], ["Si", 0.6667, 0.8333, 0.4], ["Si", 0.5, 1.0, 0.4], ["Si", 0.6667, 0.3333, 0.4], ["Si", 0.8333, 0.6667, 0.4], ["Si", 0.8333, 0.1667, 0.4], ["C", 0.1667, 0.6667, 0.3854], ["C", 0.3333, 0.0, 0.3854], ["C", 0.1667, 0.1667, 0.3854], ["C", 0.3333, 0.5, 0.3854], ["C", 0.5, 0.8333, 0.3854], ["C", 0.5, 0.3333, 0.3854], ["C", 0.6667, 0.6667, 0.3854], ["C", 0.8333, 0.0, 0.3854], ["C", 0.6667, 0.1667, 0.3854], ["C", 0.8333, 0.5, 0.3854], ["C", 0.0, 0.8333, 0.3854], ["C", 0.0, 0.3333, 0.3854], ["H", 0.1667, 0.6667, 0.3608], ["H", 0.3333, 0.0, 0.3608], ["H", 0.1667, 0.1667, 0.3608], ["H", 0.3333, 0.5, 0.3608], ["H", 0.5, 0.8333, 0.3608], ["H", 0.5, 0.3333, 0.3608], ["H", 0.6667, 0.6667, 0.3608], ["H", 0.8333, 0.0, 0.3608], ["H", 0.6667, 0.1667, 0.3608], ["H", 0.8333, 0.5, 0.3608], ["H", 0.0, 0.8333, 0.3608], ["H", 0.0, 0.3333, 0.3608], ["Si", 0.997, 0.5007, 0.9994], ["Si", 0.171, 0.8331, 0.0015], ["Si", 0.0043, 0.0009, 0.0006], ["Si", 0.1655, 0.3315, 0.0003], ["Si", 0.3304, 0.6633, 0.9997], ["Si", 0.334, 0.1672, 0.9992], ["Si", 0.5017, 0.5052, 0.0003], ["Si", 0.665, 0.8348, 0.0034], ["Si", 0.5056, 0.9985, 0.9999], ["Si", 0.6626, 0.3318, 0.9973], ["Si", 0.8312, 0.6688, 0.999], ["Si", 0.8338, 0.1657, 0.001], ["C", 0.1655, 0.6646, 0.0148], ["C", 0.3381, 0.0017, 0.0139], ["C", 0.1684, 0.1673, 0.0149], ["C", 0.3318, 0.4986, 0.0143], ["C", 0.4958, 0.8299, 0.0154], ["C", 0.4996, 0.3352, 0.0133], ["C", 0.6673, 0.6686, 0.0155], ["C", 0.8362, 0.0007, 0.0153], ["C", 0.6681, 0.1682, 0.0141], ["C", 0.8299, 0.4995, 0.0128], ["C", 0.002, 0.8327, 0.014], ["C", 0.9994, 0.334, 0.0138], ["Si", 0.1664, 0.6661, 0.0582], ["Si", 0.3348, 0.0006, 0.0578], ["Si", 0.1673, 0.167, 0.0582], ["Si", 0.333, 0.4997, 0.058], ["Si", 0.4982, 0.8322, 0.0585], ["Si", 0.4999, 0.3336, 0.0574], ["Si", 0.6668, 0.6665, 0.0585], ["Si", 0.8345, 0.0004, 0.0585], ["Si", 0.6668, 0.1673, 0.0578], ["Si", 0.8322, 0.4996, 0.0572], ["Si", 0.0001, 0.8329, 0.0579], ["Si", 0.9996, 0.3335, 0.0579], ["C", 0.1667, 0.5, 0.0725], ["C", 0.3333, 0.8333, 0.0725], ["C", 0.1667, 1.0, 0.0725], ["C", 0.3333, 0.3333, 0.0725], ["C", 0.5, 0.6667, 0.0725], ["C", 0.5, 0.1667, 0.0725], ["C", 0.6667, 0.5, 0.0725], ["C", 0.8333, 0.8333, 0.0725], ["C", 0.6667, 1.0, 0.0725], ["C", 0.8333, 0.3333, 0.0725], ["C", 0.0, 0.6667, 0.0725], ["C", 0.0, 0.1667, 0.0725], ["Si", 0.1667, 0.5, 0.1162], ["Si", 0.3333, 0.8333, 0.1162], ["Si", 0.1667, 1.0, 0.1162], ["Si", 0.3333, 0.3333, 0.1162], ["Si", 0.5, 0.6667, 0.1162], ["Si", 0.5, 0.1667, 0.1162], ["Si", 0.6667, 0.5, 0.1162], ["Si", 0.8333, 0.8333, 0.1162], ["Si", 0.6667, 1.0, 0.1162], ["Si", 0.8333, 0.3333, 0.1162], ["Si", 0.0, 0.6667, 0.1162], ["Si", 0.0, 0.1667, 0.1162], ["C", 0.1667, 0.6667, 0.1308], ["C", 0.3333, 0.0, 0.1308], ["C", 0.1667, 0.1667, 0.1308], ["C", 0.3333, 0.5, 0.1308], ["C", 0.5, 0.8333, 0.1308], ["C", 0.5, 0.3333, 0.1308], ["C", 0.6667, 0.6667, 0.1308], ["C", 0.8333, 0.0, 0.1308], ["C", 0.6667, 0.1667, 0.1308], ["C", 0.8333, 0.5, 0.1308], ["C", 0.0, 0.8333, 0.1308], ["C", 0.0, 0.3333, 0.1308], ["Si", 0.1667, 0.6667, 0.1743], ["Si", 0.3333, 0.0, 0.1743], ["Si", 0.1667, 0.1667, 0.1743], ["Si", 0.3333, 0.5, 0.1743], ["Si", 0.5, 0.8333, 0.1743], ["Si", 0.5, 0.3333, 0.1743], ["Si", 0.6667, 0.6667, 0.1743], ["Si", 0.8333, 0.0, 0.1743], ["Si", 0.6667, 0.1667, 0.1743], ["Si", 0.8333, 0.5, 0.1743], ["Si", 0.0, 0.8333, 0.1743], ["Si", 0.0, 0.3333, 0.1743], ["C", 1.0, 0.5, 0.1887], ["C", 0.1667, 0.8333, 0.1887], ["C", 0.0, 0.0, 0.1887], ["C", 0.1667, 0.3333, 0.1887], ["C", 0.3333, 0.6667, 0.1887], ["C", 0.3333, 0.1667, 0.1887], ["C", 0.5, 0.5, 0.1887], ["C", 0.6667, 0.8333, 0.1887], ["C", 0.5, 1.0, 0.1887], ["C", 0.6667, 0.3333, 0.1887], ["C", 0.8333, 0.6667, 0.1887], ["C", 0.8333, 0.1667, 0.1887], ["Si", 1.0, 0.5, 0.2324], ["Si", 0.1667, 0.8333, 0.2324], ["Si", 0.0, 0.0, 0.2324], ["Si", 0.1667, 0.3333, 0.2324], ["Si", 0.3333, 0.6667, 0.2324], ["Si", 0.3333, 0.1667, 0.2324], ["Si", 0.5, 0.5, 0.2324], ["Si", 0.6667, 0.8333, 0.2324], ["Si", 0.5, 1.0, 0.2324], ["Si", 0.6667, 0.3333, 0.2324], ["Si", 0.8333, 0.6667, 0.2324], ["Si", 0.8333, 0.1667, 0.2324], ["C", 0.1667, 0.6667, 0.247], ["C", 0.3333, 0.0, 0.247], ["C", 0.1667, 0.1667, 0.247], ["C", 0.3333, 0.5, 0.247], ["C", 0.5, 0.8333, 0.247], ["C", 0.5, 0.3333, 0.247], ["C", 0.6667, 0.6667, 0.247], ["C", 0.8333, 0.0, 0.247], ["C", 0.6667, 0.1667, 0.247], ["C", 0.8333, 0.5, 0.247], ["C", 0.0, 0.8333, 0.247], ["C", 0.0, 0.3333, 0.247], ["H", 0.1667, 0.6667, 0.2717], ["H", 0.3333, 0.0, 0.2717], ["H", 0.1667, 0.1667, 0.2717], ["H", 0.3333, 0.5, 0.2717], ["H", 0.5, 0.8333, 0.2717], ["H", 0.5, 0.3333, 0.2717], ["H", 0.6667, 0.6667, 0.2717], ["H", 0.8333, 0.0, 0.2717], ["H", 0.6667, 0.1667, 0.2717], ["H", 0.8333, 0.5, 0.2717], ["H", 0.0, 0.8333, 0.2717], ["H", 0.0, 0.3333, 0.2717], ["O", 0.0017, 0.3859, 0.757], ["O", 0.1858, 0.832, 0.9633], ["O", 0.8132, 0.3249, 0.7163], ["Hf", 0.5518, 0.5545, 0.8728], ["Si", 0.6813, 0.0251, 0.9419], ["O", 0.0864, 0.6414, 0.7845], ["O", 0.4898, 0.5612, 0.7951], ["O", 0.147, 0.9192, 0.85], ["O", 0.0006, 0.5112, 0.9615], ["O", 0.7357, 0.1281, 0.7502], ["O", 0.5013, 0.6485, 0.9104], ["O", 0.3325, 0.8511, 0.8242], ["O", 0.3269, 0.1555, 0.9615], ["Hf", 0.1227, 0.3657, 0.8682], ["O", 0.2169, 0.4456, 0.7955], ["O", 0.16, 0.325, 0.9622], ["O", 0.7603, 0.9, 0.7937], ["O", 0.09, 0.7729, 0.9082], ["Hf", 0.3329, 0.8524, 0.7745], ["Hf", 0.0141, 0.4227, 0.8032], ["O", 0.9737, 0.1765, 0.7196], ["Si", 0.9947, 0.1653, 0.6833], ["O", 0.9434, 0.2483, 0.8994], ["O", 0.855, 0.1674, 0.6684], ["O", 0.9906, 0.8982, 0.7679], ["Hf", 0.3334, 0.4648, 0.9301], ["O", 0.6546, 0.301, 0.8758], ["O", 0.4821, 0.1606, 0.7185], ["Hf", 0.3707, 0.632, 0.8229], ["O", 0.0643, 0.1782, 0.8455], ["O", 0.7858, 0.6218, 0.7782], ["Hf", 0.973, 0.8302, 0.8764], ["Hf", 0.5397, 0.2445, 0.919], ["Hf", 0.3396, 0.3705, 0.7775], ["O", 0.4737, 0.795, 0.7879], ["O", 0.598, 0.426, 0.7261], ["O", 0.3608, 0.0668, 0.9082], ["O", 0.492, 0.4025, 0.9087], ["O", 0.9969, 0.0228, 0.6703], ["O", 0.2306, 0.1004, 0.7281], ["O", 0.1639, 0.1546, 0.7819], ["O", 0.7666, 0.693, 0.8941], ["O", 0.8166, 0.6827, 0.9619], ["O", 0.4814, 0.9723, 0.6716], ["Hf", 0.97, 0.694, 0.7581], ["O", 0.4951, 0.3036, 0.7842], ["O", 0.8205, 0.6757, 0.6682], ["O", 0.1725, 0.8431, 0.6707], ["Hf", 0.503, 0.8019, 0.6973], ["O", 0.6454, 0.3194, 0.96], ["Hf", 0.3093, 0.9679, 0.7031], ["Si", 0.8926, 0.2516, 0.7372], ["O", 0.5044, 0.4856, 0.6727], ["O", 0.2422, 0.9774, 0.7916], ["O", 0.7535, 0.3286, 0.794], ["O", 0.5346, 0.9966, 0.9624], ["O", 0.0349, 0.9948, 0.905], ["O", 0.3469, 0.466, 0.8569], ["O", 0.6488, 0.5042, 0.8377], ["O", 0.6551, 0.0907, 0.836], ["O", 0.0217, 0.0099, 0.9627], ["Hf", 0.9789, 0.0461, 0.8102], ["O", 0.5066, 0.0574, 0.7763], ["O", 0.7675, 0.9636, 0.9194], ["O", 0.3284, 0.3913, 0.7339], ["O", 0.3312, 0.1527, 0.6697], ["O", 0.595, 0.7156, 0.7229], ["O", 0.1962, 0.2815, 0.9072], ["Hf", 0.1497, 0.648, 0.9342], ["O", 0.5059, 0.5328, 0.9628], ["O", 0.9017, 0.1739, 0.7985], ["O", 0.4102, 0.137, 0.8375], ["Hf", 0.7634, 0.1946, 0.8731], ["O", 0.6591, 0.85, 0.9659], ["Si", 0.8489, 0.4559, 0.6925], ["Hf", 0.1881, 0.9823, 0.9327], ["O", 0.1456, 0.3055, 0.6703], ["O", 0.8808, 0.8413, 0.8363], ["Hf", 0.6776, 0.6123, 0.7027], ["Hf", 0.6184, 0.2581, 0.754], ["Si", 0.1619, 0.0153, 0.7615], ["O", 0.3119, 0.648, 0.9615], ["O", 0.986, 0.4976, 0.6703], ["Hf", 0.0053, 0.1504, 0.9293], ["O", 0.6662, 0.8351, 0.6684], ["O", 0.1655, 0.5459, 0.8402], ["O", 0.7009, 0.3765, 0.6707], ["O", 0.1964, 0.5266, 0.9077], ["Hf", 0.6994, 0.6979, 0.8083], ["Hf", 0.6024, 0.3005, 0.8262], ["Hf", 0.676, 0.0295, 0.7936], ["O", 0.3957, 0.858, 0.7271], ["Hf", 0.6872, 0.7231, 0.9347], ["O", 0.875, 0.5885, 0.7166], ["Hf", 0.3999, 0.2966, 0.7063], ["Si", 0.2881, 0.9743, 0.8294], ["O", 0.8311, 0.1481, 0.9623], ["O", 0.5707, 0.7176, 0.8446], ["O", 0.9232, 0.3444, 0.847], ["O", 0.3474, 0.6626, 0.6708], ["O", 0.6536, 0.1221, 0.9154], ["O", 0.1753, 0.8633, 0.7416]]}, "definitions": "The barrier for holes is the channel's valence edge less the insulator's, and that for electrons is the insulator's conduction edge less the channel's. By our own rule, the glass's valence edge passes over one filled level for every 20 anions, which in oxides usually puts it 0.2 to 0.7 eV under the highest, and with nitrogen can put it further. Its conduction edge passes over up to as many empty levels that are spread over fewer than ten atoms.", "run_times": ["r²SCAN and HSE06 on the channel's crystal (8 atoms): 8 s on 16 vCPUs (Intel Xeon).", "melt, quench and vibrations of the glass with PET-MAD, 6 runs (105 atoms): 2,193 to 2,435 s each on 4 vCPUs (AMD EPYC).", "r²SCAN relaxation of the glass in the DFT code, 6 runs (105 atoms): 224 to 977 s each on 16 vCPUs (AMD EPYC, Intel Xeon).", "levels of the glass in the DFT code, once with HSE06 and twice with dielectric-dependent PBE0, 6 runs (105 atoms): 405 to 776 s each on 16 vCPUs (AMD EPYC, Intel Xeon).", "melt and quench of the insulator on the channel with PET-MAD, 10 runs (270 atoms): 1,029 to 2,276 s each on 16 vCPUs (AMD EPYC).", "r²SCAN relaxation of the stack in the DFT code, 10 runs (366 atoms): 193 to 1,001 s each on 16 vCPUs (AMD EPYC, Intel Xeon)."]}